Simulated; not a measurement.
{"formula": "TiMoSn", "space_group": "I4/mmm", "property": "Bader charges", "method": {"name": "r²SCAN, with Bader's analysis of the density", "program": "our DFT code", "known_error": "In our tests on over 100 crystals, our DFT code's and VASP's mean charges of an element differed by 0.01 e in the median, and by about 0.3 e at most, in perchlorates, where our DFT code's match a calculation with all the electrons."}, "notes": ["A Bader charge is not an oxidation state: in a salt it's usually smaller, and in an alloy it also counts how the atoms share the space.", "Our own script averages the atoms' charges, and gives any maximum of the density on a bond between two like atoms of a non-metal or metalloid to those atoms.", "Electrons between the atoms, as in an electride, count as an atom's unless the density has a maximum there.", "The values leave out spin–orbit coupling."], "caution": "The crystal's structure or ground state is in some doubt; see the notes after the results.", "values": {"mean_charges_e": {"Ti": 1.11, "Mo": -0.56, "Sn": -0.55}, "mean_basin_volumes_Å3": {"Ti": 11.1, "Mo": 18.8, "Sn": 27.2}}, "structure": {"cell": {"a": 3.241, "c": 21.764}, "sites": [["Ti", "4e", 0, 0, 0.1459], ["Mo", "4e", 0, 0, 0.2842], ["Sn", "4e", 0, 0, 0.4335]], "relaxed_in": "r²SCAN", "starting_structure": "a calculated one from the Alexandria database"}, "ground_state": {"method": "r²SCAN", "program": "our DFT code", "energy_above_hull_meV_per_atom": 97, "magnetic_order": "antiferromagnetic", "kind_of_order_is_decided_in_this_method": false}, "notes_on_the_results": {"notes": ["The remaining notes are on the crystal's structure and ground state.", "The magnetic order is undecided, since the lowest states are too close to rank with confidence. DFT often gives a metal weak moments that the real one lacks, so this one's may not be real."]}, "run_times": {"this_property": ["Our DFT code, r²SCAN single point with Bader charges (12 atoms, 512 k-points, spin-polarised): 33 s on 16 vCPUs (AMD EPYC)."]}}